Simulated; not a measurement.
{"formula": "Sc4Ni2InSi4", "space_group": "C2/m", "property": "Bader charges", "method": {"name": "r²SCAN, with Bader's analysis of the density", "program": "our DFT code", "known_error": "In our tests on over 100 crystals, our DFT code's and VASP's mean charges of an element differed by 0.01 e in the median, and by about 0.3 e at most, in perchlorates, where our DFT code's match a calculation with all the electrons."}, "notes": ["Sites are numbered by element in the order of the structure's list, and are given only where an element's atoms differ by 0.05 e or more.", "A Bader charge is not an oxidation state: in a salt it's usually smaller, and in an alloy it also counts how the atoms share the space.", "Our own script averages the atoms' charges, and gives any maximum of the density on a bond between two like atoms of a non-metal or metalloid to those atoms.", "Electrons between the atoms, as in an electride, count as an atom's unless the density has a maximum there."], "structure": {"cell": {"a": 14.51, "b": 3.951, "c": 6.658, "beta": 108.33}, "sites": [["Sc", "4i", 0.3427, 0, 0.0658], ["Sc", "4i", 0.4138, 0, 0.6157], ["Ni", "4i", 0.2208, 0, 0.6234], ["In", "2a", 0, 0, 0], ["Si", "4i", 0.0677, 0, 0.6549], ["Si", "4i", 0.1996, 0, 0.2569]], "relaxed_in": "r²SCAN", "starting_structure": "a calculated one, made by putting other elements into a structure from the Materials Project or the Crystallography Open Database and relaxing it with the learned potential PET-OMat"}, "values": {"mean_charges_e": {"Sc": 1.52, "Ni": -0.73, "In": -0.51, "Si": -1.03}, "charges_of_unlike_sites_e": {"Si1": -1.15, "Si2": -0.91}, "mean_basin_volumes_Å3": {"Sc": 11.2, "Ni": 14.8, "In": 24.9, "Si": 20.5}}, "ground_state": {"method": "r²SCAN", "program": "our DFT code", "energy_above_hull_meV_per_atom": 0, "magnetic_order": "none"}, "run_times": {"this_property": ["Our DFT code, r²SCAN single point with Bader charges (11 atoms, 540 k-points): 21 s on 16 vCPUs (AMD EPYC)."]}}